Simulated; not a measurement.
{"material": "amorphous SiO₂/largely crystalline HfO₂ with an oxide layer of Sn", "family": "dipole layers between amorphous silica and largely crystalline hafnia", "design": {"dopant": "Sn", "codopant": null, "share": 50}, "added_cations_1e14_per_cm2": {"Sn": 7.26}, "method": "Learned potentials made this structure. NEP89 quenched the two films, and PET-MAD relaxed them, and then, with every mass set to 25 u, melted the middle of the stack at 5000 K, held it at 3200 K for 4.5 ps, cooled it to 1400 K in 9 ps and then to 100 K, and relaxed it. r²SCAN at 500 eV (PAW, Γ point, dipole correction) then relaxed it for up to 12 steps, towards 0.12 eV/Å. Atoms tagged 0 stayed where the potentials put them, and those tagged 2 moved as one body. The undoped stacks' and crystalline oxides' values were calculated beforehand in the DFT code, with the same PAW files. A threshold shift is the vacuum step of a blank, which is the same stack with a layer of HfO₂, less this stack's.", "check_against_measurements": "This method missed its check: for six elements, differences between mean shifts were 0.32 V off, where 0.25 was allowed and predicting no change gives 0.44. That supports a large change's direction, and not its size. The other quantities are unchecked. No measured shift was compared for Sn.", "limits": "There is no silicon channel, gate metal or fixed charge, and the layer was put at the interface by hand. The potentials have no explicit long-range electrostatics. PET-MAD's energies favour large dipoles more than r²SCAN's do, so it probably exaggerates differences between layers. The slab's free faces can set its gap. The melt's height is fixed by an assumed volume for each oxide, which the added thickness mostly repeats.", "note": "This is one small glass. Its step scatters from glass to glass by 0.6 to 1.2 V, depending on the layer, so only the mean of many is a prediction. A state's shares are as the DFT code divides it among the atoms, and another division would give other shares.", "zero_of_the_shifts": "The blank only adds HfO₂ to HfO₂, which should shift nothing, yet its vacuum step lies 0.26 ± 0.05 V from that of the stack with no layer, for an unknown cause. So the zero of these shifts is unsure by about that much, and those from the blank were mostly more negative than the measured ones. This layer's mean shift is negative from the blank and positive from the stack with no layer, so the calculation doesn't show which way it moves a threshold.", "threshold_shift_of_all_cells_V": {"mean": -0.005, "standard_error": 0.066, "cells": 121, "mean_from_the_stack_with_no_layer": 0.246}, "r2SCAN": {"vacuum_step_hafnia_less_silica_eV": -1.811, "slab_gap_eV": 2.827, "highest_filled_state_shares": {"O": 0.96, "Si": 0.02, "Hf": 0.01, "Sn": 0.01}, "lowest_empty_state_shares": {"O": 0.56, "Si": 0.01, "Hf": 0.06, "Sn": 0.37}, "threshold_shift_V": 0.349, "largest_force_left_eV_per_angstrom": 0.117, "dopants": {"Sn": {"effective_coordination_number": 4.96, "oxygen_bond_angstrom": 2.028, "share_of_its_oxygens_on_Si": 0.33, "share_of_its_oxygens_on_Hf": 0.53}}, "Si_O_Si_bridges": 41, "oxygens_on_one_Si": 14, "O_O_bonds": 0}, "structure_from_the_learned_potentials": {"cell_angstrom": [10.5, 10.5, 29.0], "elements": "O Si O O O O O O O O O O O Si Si Si O O Si Si O O O O Si Si O Si Si O Si O Si O O O O Si O Si Si O O O Si O O O O O Si O O O O O O O Si O Si O Si O O Si Si Si Si O O O Hf O O Hf Hf O O O O O O O O O O O O Hf O O O Hf O Hf O O O O O O Hf O Hf O O Hf Hf Hf O O Hf O O O Hf Hf O O O O Hf O Hf Hf O Hf O Hf O Hf O O Hf Hf O O O Hf O O O Hf Sn O O O Sn Sn Sn Sn O O O Sn O O O O O Sn O O O O Sn O", "tags": "011001110001000011001101111100011001001110000010100101100001111000110011111211222221112122211112112122211122112122221122112121221122211222111212111111111111111111111111", "positions_angstrom": [[9.02, 7.674, 5.898], [7.625, 7.967, 11.933], [1.976, 7.168, 10.688], [6.569, 7.898, 8.508], [5.704, 0.952, 7.55], [4.038, 5.978, 12.273], [7.397, 6.602, 12.802], [2.622, 1.704, 9.559], [7.184, 9.766, 5.96], [5.627, 4.313, 5.332], [6.888, 3.154, 7.217], [9.235, 2.918, 11.872], [9.786, 10.264, 5.858], [10.114, 6.482, 6.236], [3.222, 9.884, 6.178], [6.782, 3.162, 5.588], [8.281, 9.16, 12.756], [0.778, 7.311, 13.545], [4.653, 4.762, 6.598], [9.652, 3.538, 5.872], [5.41, 6.116, 10.039], [0.082, 5.09, 12.484], [3.261, 10.345, 7.73], [5.751, 2.515, 9.636], [8.158, 2.499, 13.021], [2.562, 8.056, 9.476], [1.806, 9.512, 9.597], [0.319, 5.788, 13.953], [9.175, 4.836, 8.494], [6.327, 1.685, 5.098], [5.993, 0.391, 6.026], [6.547, 9.924, 9.882], [9.728, 9.758, 16.759], [0.166, 2.249, 5.731], [3.303, 5.57, 6.173], [8.031, 3.693, 14.118], [5.41, 5.811, 7.564], [2.508, 6.942, 6.59], [4.132, 8.495, 9.76], [5.615, 2.63, 11.279], [7.65, 8.872, 9.196], [2.224, 7.022, 8.183], [3.272, 8.268, 6.098], [9.987, 6.098, 7.828], [8.67, 9.215, 6.388], [1.891, 0.118, 5.557], [8.325, 8.026, 10.437], [4.352, 3.371, 7.434], [6.824, 2.013, 12.129], [10.084, 5.055, 5.426], [0.534, 0.724, 6.26], [9.913, 4.464, 9.905], [1.067, 7.062, 5.879], [4.028, 2.3, 11.653], [4.5, 10.235, 11.762], [8.748, 9.251, 8.01], [8.274, 3.358, 5.017], [9.363, 3.619, 7.456], [5.638, 2.512, 8.023], [3.396, 4.319, 10.24], [5.234, 9.283, 10.695], [5.725, 4.204, 11.63], [10.379, 3.916, 11.371], [4.597, 10.316, 5.458], [0.81, 0.624, 7.89], [6.348, 6.304, 8.763], [2.801, 2.847, 10.709], [4.591, 5.141, 10.99], [2.168, 0.381, 8.78], [7.698, 5.417, 8.758], [0.198, 0.581, 16.82], [1.324, 3.131, 11.293], [0.201, 7.638, 18.65], [5.129, 6.158, 17.923], [7.313, 9.006, 20.341], [1.95, 0.805, 23.551], [2.059, 10.307, 19.876], [7.003, 6.138, 19.82], [3.699, 7.204, 23.982], [3.699, 10.011, 23.923], [7.198, 10.013, 23.931], [7.2, 1.954, 23.981], [3.699, 4.762, 23.928], [7.181, 1.003, 20.21], [7.241, 3.677, 20.321], [3.598, 3.679, 20.298], [8.939, 4.808, 21.975], [0.229, 6.182, 20.095], [8.948, 7.53, 22.167], [8.948, 0.808, 23.553], [5.448, 10.056, 21.97], [3.64, 3.66, 16.63], [1.831, 3.293, 18.379], [5.616, 10.202, 19.846], [2.642, 0.666, 17.926], [1.949, 6.056, 23.555], [9.658, 5.761, 15.032], [3.505, 8.381, 16.613], [8.938, 10.057, 21.969], [6.014, 8.711, 14.448], [7.197, 4.764, 23.936], [5.448, 4.808, 21.974], [5.45, 0.807, 23.555], [5.766, 8.662, 18.325], [7.1, 2.433, 18.648], [3.876, 8.932, 20.209], [3.699, 1.952, 23.981], [0.2, 3.393, 22.455], [10.43, 2.289, 18.19], [1.796, 4.864, 19.805], [1.947, 4.804, 21.973], [8.856, 3.79, 18.235], [3.701, 8.642, 22.452], [1.95, 2.277, 22.163], [5.449, 7.529, 22.17], [1.946, 10.053, 21.968], [5.242, 5.104, 19.916], [8.909, 5.06, 19.858], [0.197, 10.012, 23.921], [0.2, 7.204, 23.981], [0.115, 8.892, 20.339], [0.355, 0.913, 19.703], [0.2, 8.641, 22.451], [9.223, 9.172, 18.238], [7.199, 3.398, 22.458], [8.898, 10.341, 19.91], [7.201, 7.206, 23.983], [3.7, 3.393, 22.455], [0.069, 3.646, 20.233], [2.146, 9.804, 16.486], [0.201, 1.953, 23.98], [8.948, 6.058, 23.558], [5.452, 2.28, 22.169], [4.912, 5.517, 14.827], [8.618, 4.297, 15.908], [5.45, 6.057, 23.559], [8.949, 2.281, 22.167], [0.198, 4.762, 23.926], [1.956, 8.717, 18.59], [3.758, 2.274, 18.622], [3.694, 1.0, 20.204], [1.949, 7.527, 22.165], [5.366, 3.695, 18.511], [7.199, 8.646, 22.455], [1.81, 4.482, 16.463], [0.387, 8.606, 16.51], [2.81, 10.498, 14.788], [1.701, 5.146, 14.596], [5.571, 6.909, 13.653], [5.457, 4.602, 16.467], [7.51, 10.208, 14.245], [2.424, 7.16, 12.557], [7.238, 5.795, 16.502], [3.775, 8.111, 13.557], [8.974, 6.584, 18.335], [7.057, 7.149, 18.04], [5.985, 8.182, 11.655], [1.552, 5.918, 17.896], [5.837, 0.791, 14.391], [5.481, 1.146, 18.326], [0.048, 3.462, 16.389], [4.449, 10.037, 13.813], [6.909, 3.185, 16.581], [8.409, 9.683, 15.895], [3.488, 6.219, 19.844], [8.697, 1.233, 18.29], [3.83, 7.725, 18.443], [8.687, 1.222, 13.83]]}, "structure_after_r2SCAN": {"cell_angstrom": [10.5, 10.5, 29.0], "elements": "O Si O O O O O O O O O O O Si Si Si O O Si Si O O O O Si Si O Si Si O Si O Si O O O O Si O Si Si O O O Si O O O O O Si O O O O O O O Si O Si O Si O O Si Si Si Si O O O Hf O O Hf Hf O O O O O O O O O O O O Hf O O O Hf O Hf O O O O O O Hf O Hf O O Hf Hf Hf O O Hf O O O Hf Hf O O O O Hf O Hf Hf O Hf O Hf O Hf O O Hf Hf O O O Hf O O O Hf Sn O O O Sn Sn Sn Sn O O O Sn O O O O O Sn O O O O Sn O", "tags": "011001110001000011001101111100011001001110000010100101100001111000110011111211222221112122211112112122211122112122221122112121221122211222111212111111111111111111111111", "positions_angstrom": [[9.02, 7.674, 5.898], [7.634, 7.926, 11.886], [1.976, 7.155, 10.666], [6.569, 7.898, 8.508], [5.704, 0.952, 7.55], [4.022, 5.928, 12.224], [7.4, 6.565, 12.751], [2.638, 1.695, 9.552], [7.184, 9.766, 5.96], [5.627, 4.313, 5.332], [6.888, 3.154, 7.217], [9.326, 2.736, 11.803], [9.786, 10.264, 5.858], [10.114, 6.482, 6.236], [3.222, 9.884, 6.178], [6.782, 3.162, 5.588], [8.268, 9.141, 12.689], [0.7, 7.28, 13.424], [4.653, 4.762, 6.598], [9.652, 3.538, 5.872], [5.438, 6.099, 10.05], [-0.031, 5.022, 12.442], [3.261, 10.345, 7.73], [5.763, 2.502, 9.629], [8.205, 2.4, 12.934], [2.561, 8.053, 9.463], [1.819, 9.514, 9.605], [0.261, 5.763, 13.862], [9.175, 4.836, 8.494], [6.327, 1.685, 5.098], [5.993, 0.391, 6.026], [6.559, 9.912, 9.874], [9.692, 9.617, 16.563], [0.166, 2.249, 5.731], [3.303, 5.57, 6.173], [8.076, 3.656, 13.956], [5.41, 5.811, 7.564], [2.508, 6.942, 6.59], [4.141, 8.464, 9.715], [5.634, 2.597, 11.266], [7.659, 8.866, 9.185], [2.224, 7.022, 8.183], [3.272, 8.268, 6.098], [9.987, 6.098, 7.828], [8.67, 9.215, 6.388], [1.891, 0.118, 5.557], [8.332, 7.989, 10.399], [4.352, 3.371, 7.434], [6.861, 1.946, 12.062], [10.084, 5.055, 5.426], [0.534, 0.724, 6.26], [9.899, 4.42, 9.892], [1.067, 7.062, 5.879], [4.049, 2.278, 11.647], [4.486, 10.208, 11.7], [8.748, 9.251, 8.01], [8.274, 3.358, 5.017], [9.363, 3.619, 7.456], [5.638, 2.512, 8.023], [3.451, 4.275, 10.186], [5.235, 9.253, 10.648], [5.748, 4.17, 11.626], [10.382, 3.844, 11.33], [4.597, 10.316, 5.458], [0.81, 0.624, 7.89], [6.348, 6.304, 8.763], [2.835, 2.831, 10.692], [4.618, 5.099, 10.963], [2.168, 0.381, 8.78], [7.698, 5.417, 8.758], [0.155, 0.442, 16.629], [1.373, 3.157, 11.282], [0.169, 7.514, 18.447], [5.076, 6.057, 17.717], [7.279, 8.882, 20.109], [1.91, 0.696, 23.331], [2.015, 10.191, 19.666], [6.954, 6.015, 19.594], [3.659, 7.094, 23.763], [3.659, 9.901, 23.704], [7.158, 9.903, 23.711], [7.161, 1.845, 23.762], [3.66, 4.652, 23.709], [7.131, 0.881, 19.983], [7.212, 3.558, 20.097], [3.567, 3.566, 20.085], [8.9, 4.698, 21.755], [0.194, 6.057, 19.884], [8.909, 7.42, 21.948], [8.909, 0.698, 23.334], [5.408, 9.946, 21.75], [3.609, 3.557, 16.404], [1.812, 3.195, 18.17], [5.573, 10.09, 19.625], [2.578, 0.572, 17.726], [1.91, 5.946, 23.336], [9.662, 5.721, 15.004], [3.462, 8.31, 16.407], [8.899, 9.947, 21.75], [5.97, 8.656, 14.401], [7.158, 4.654, 23.717], [5.409, 4.698, 21.754], [5.411, 0.697, 23.335], [5.713, 8.556, 18.112], [7.062, 2.316, 18.43], [3.829, 8.817, 19.99], [3.66, 1.842, 23.761], [0.16, 3.283, 22.236], [10.404, 2.173, 17.993], [1.762, 4.752, 19.6], [1.907, 4.694, 21.753], [8.84, 3.689, 18.012], [3.662, 8.532, 22.233], [1.91, 2.168, 21.944], [5.41, 7.419, 21.95], [1.907, 9.943, 21.748], [5.192, 4.994, 19.704], [8.869, 4.948, 19.644], [0.158, 9.902, 23.701], [0.161, 7.094, 23.761], [0.089, 8.775, 20.132], [0.318, 0.798, 19.5], [0.16, 8.531, 22.232], [9.222, 9.058, 18.055], [7.16, 3.288, 22.238], [8.864, 10.233, 19.7], [7.161, 7.096, 23.764], [3.66, 3.283, 22.235], [0.034, 3.524, 20.011], [2.074, 9.714, 16.285], [0.162, 1.843, 23.76], [8.908, 5.948, 23.339], [5.412, 2.17, 21.95], [4.894, 5.463, 14.678], [8.61, 4.208, 15.765], [5.411, 5.947, 23.339], [8.91, 2.171, 21.947], [0.159, 4.652, 23.707], [1.912, 8.606, 18.375], [3.721, 2.154, 18.422], [3.654, 0.885, 19.993], [1.91, 7.417, 21.946], [5.327, 3.595, 18.292], [7.159, 8.537, 22.236], [1.789, 4.373, 16.264], [0.345, 8.472, 16.288], [2.743, 10.47, 14.625], [1.687, 5.141, 14.446], [5.556, 6.888, 13.547], [5.43, 4.498, 16.277], [7.447, 10.152, 14.161], [2.395, 7.085, 12.527], [7.197, 5.704, 16.32], [3.738, 8.07, 13.489], [8.928, 6.483, 18.146], [7.016, 7.056, 17.839], [5.982, 8.151, 11.618], [1.533, 5.812, 17.687], [5.79, 0.747, 14.303], [5.436, 1.036, 18.108], [0.055, 3.332, 16.178], [4.41, 9.991, 13.726], [6.884, 3.087, 16.38], [8.328, 9.525, 15.778], [3.444, 6.109, 19.624], [8.674, 1.139, 18.099], [3.781, 7.616, 18.218], [8.669, 1.156, 13.833]]}, "run_times": ["melt and quench of 2 cells with the learned potential PET-MAD, 64 runs (168 atoms): 2,210 to 6,397 s each on 4 vCPUs (AMD EPYC, Intel Xeon).", "r²SCAN relaxation, 126 runs (168 atoms): 108 to 1,826 s each on 16 vCPUs (AMD EPYC, Intel Xeon).", "HSE06 single point, 4 runs (168 atoms): 455 to 894 s each on 16 vCPUs (AMD EPYC, Intel Xeon)."]}